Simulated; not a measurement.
{"formula": "LiCuF4", "space_group": "P2_1/c", "property": "relaxed structure and formation energy", "method": {"name": "r²SCAN", "program": "dft", "known_error": "On oxides and halides in our tests, it missed measured formation enthalpies by 0.07 eV per atom and volumes by 1% on average. Its competing phases and elements may have used any of our builds. Put on one zero, their energies agreed within 0.13 meV per atom in nine of ten, but about one magnetic run in fifty ended in another state."}, "notes": ["A learned potential took the relaxation's first steps, and DFT finished it. No distortion of lower symmetry was looked for, except any that an order of spins or orbitals brings, so the crystal may be unstable against one.", "The hull is built from a list of measured and predicted phases of these elements, in the same method. Most of those were relaxed by a learned potential and then loosely by DFT, which in a few left the potential's cell as it was.", "In our tests the cohesive energies of 22 transition metals missed by 0.4 eV per atom on average, and a compound carries its elements' errors in proportion.", "A label such as F1 counts that element's sites, in the structure's order.", "The formation energy is relative to bcc Li, fcc Cu and F₂ molecules.", "The relaxed crystal is itself among the listed phases, one from the Materials Project.", "In our tests on oxides and fluorides of Cu or Ag that is beyond divalent, the gap in r²SCAN was typically 45 to 65% narrower than HSE06's, which may itself be too wide."], "structure": {"cell": {"a": 5.562, "b": 4.719, "c": 5.785, "beta": 119.79}, "sites": [["Li", "2a", 0, 0, 0], ["Cu", "2d", 0.5, 0, 0.5], ["F", "4e", 0.1835, 0.1906, 0.3619], ["F", "4e", 0.3458, 0.7085, 0.7063]], "relaxed_in": "r²SCAN", "before_relaxation": {"source": "a calculated one from the Materials Project", "space_group": "P2_1/c", "cell": {"a": 5.43, "b": 4.778, "c": 5.675, "beta": 118.45}, "sites": [["Li", "2a", 0, 0, 0], ["Cu", "2d", 0.5, 0, 0.5], ["F", "4e", 0.1722, 0.1786, 0.3667], ["F", "4e", 0.3538, 0.6955, 0.6954]]}}, "values": {"formation_energy_eV_per_atom": -2.134, "energy_above_hull_meV_per_atom": 56, "cohesive_energy_eV_per_atom": 3.63, "band_gap_eV": 1.07, "gap_is_direct": false, "least_direct_gap_eV": 1.23, "density_g_per_cm3": 3.69, "volume_Å3_per_atom": 10.98, "magnetic_order": "none", "dimensions_of_bonding": 3, "is_polar": false, "nearest_neighbours_Å": {"Cu–F": 1.77, "Li–F": 1.95}, "neighbours": {"Li": "6 F (2 at 1.95, 2 at 2.03 and 2 at 2.15 Å) [LiF₆ octahedron, uneven bonds, angles 76 to 104°]", "Cu": "6 F (4 at 1.77 and 2 at 2.25 Å) [CuF₆ octahedron, uneven bonds]", "F1": "1 Cu at 1.77 Å and 2 Li at 2.03 and 2.15 Å", "F2": "2 Cu at 1.77 and 2.25 Å and 1 Li at 1.95 Å"}, "shortest_distances_of_other_pairs_Å": {"Li–Cu": 2.85, "Li–Li": 3.73, "Cu–Cu": 3.73}, "lowest_mixture_of_other_formulas": [{"formula": "Li3CuF6", "space_group": "R3", "share_of_atoms": 0.556, "formation_energy_eV_per_atom": -2.603, "structure_is_from": "our own calculations"}, {"formula": "CuF3", "space_group": "R-3c", "share_of_atoms": 0.444, "formation_energy_eV_per_atom": -1.662, "structure_is_from": "our own calculations"}], "energy_above_that_mixture_meV_per_atom": 51}, "notes_on_the_results": {"notes": ["Through its 6 F, Li shares edges with 2 Cu, and corners with 4 Li (Li–F–Li 127°) and 4 Cu. Through its 6 F, Cu shares edges with 2 Li, and corners with 4 Li and 4 Cu (Cu–F–Cu 136°).", "The crystal lies 56 meV per atom above another structure of this formula, one from the Materials Project in space group P2_1/c too but with its atoms arranged differently. That structure has a formation energy of −2.191 eV per atom and 10.2 Å³ per atom, and is listed with 24 atoms in its primitive cell. On its own mesh of k-points, that structure's gap is 1.8 eV in r²SCAN (a full calculation may find another magnetic order, and a gap that differs by about 1 eV).", "No lower state came from starting with parallel or opposed spins.", "The band gap is indirect, from Γ to a point near k = (0.14, 0, 0.41). The least direct gap lies at a point near k = (0.1, 0.08, 0.3). Here k is in the reciprocal axes of the conventional cell."]}, "run_times": {"relaxation_and_ground_state": ["r²SCAN single point, 4 runs (12 atoms): from 6 s (64 k-points, light settings) to 15 s (288 k-points) on 4 vCPUs (Intel Xeon), summing to 49 s.", "r²SCAN relaxation (12 atoms, 126 k-points, 7 steps): 9 s on 16 vCPUs (Intel Xeon).", "r²SCAN single point with band energies (12 atoms, 64 k-points, bands at 137 k-points): 11 s on 16 vCPUs (AMD EPYC).", "r²SCAN single point with band energies (12 atoms, 64 k-points, bands at 45 k-points): 12 s on 4 vCPUs (Intel Xeon).", "Together these used 9.4 vCPU-minutes."]}}